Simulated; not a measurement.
{"formula": "KSi2P3", "space_group": "C2/c", "property": "formation and cohesive energy", "units": {"formation energy": "eV per atom", "cohesive energy": "eV per atom"}, "notes": ["The measured volume is a single paper's, mostly at room temperature, and other papers' can differ from it by 1 or 2%.", "These energies are for 0 K, without zero-point motion, and without spin–orbit coupling unless their method names it.", "The starting structure is a measured one from the Crystallography Open Database, with 48 atoms in the primitive cell.", "A method without structure_from relaxed the crystal itself. Its time sums all of its runs on this crystal, with any search of magnetic orders. A method with structure_from starts from that ground state, whose runs its time leaves out, and so does one with relaxed_again_from, which then relaxes the crystal by its own method. Runs on elements and free atoms, which many crystals share, are mostly left out too. Machines differ, so like runs' times can differ severalfold. K-points are counted before symmetry."], "calculated": {"the local density approximation": [{"method": "LDA", "program": "our DFT code", "notes": ["Its PAW files were made for PBE, and in tests two programs' LDA formation energies typically differed by 0.01 eV per atom, and by 0.02 in oxides."], "values": {"formation energy": -0.375}, "volume_above_measured_percent": -4.2, "vCPU_hours": 0.51, "longest_run": "Our DFT code, LDA single point with band energies (48 atoms, 24 k-points, bands at 48 k-points): 28 s on 16 vCPUs (AMD EPYC)"}], "GGAs": [{"method": "AM05", "program": "VASP 6.6.1", "values": {"formation energy": -0.359}, "volume_above_measured_percent": 0.3}, {"method": "BLYP", "program": "our DFT code", "values": {"formation energy": -0.387}, "volume_above_measured_percent": 8.0, "vCPU_hours": 0.92, "longest_run": "Our DFT code, BLYP relaxation (48 atoms, 48 k-points, 4 steps): 77 s on 16 vCPUs (Intel Xeon)"}, {"method": "PBE", "program": "VASP 6.6.1", "values": {"formation energy": -0.374}, "volume_above_measured_percent": 2.8}, {"method": "PBE", "program": "our DFT code", "values": {"formation energy": -0.374}, "volume_above_measured_percent": 2.8, "vCPU_hours": 0.81, "longest_run": "Our DFT code, PBE single point with band energies (48 atoms, 15 k-points, bands at 41 k-points): 70 s on 16 vCPUs (AMD EPYC)"}, {"method": "PBEsol", "program": "our DFT code", "values": {"formation energy": -0.363}, "volume_above_measured_percent": -0.9, "vCPU_hours": 0.65, "longest_run": "Our DFT code, PBEsol single point (48 atoms, 48 k-points): 33 s on 16 vCPUs (Intel Xeon)"}, {"method": "PBEsol", "program": "VASP 6.6.1", "values": {"formation energy": -0.362}, "volume_above_measured_percent": -0.9}, {"method": "revPBE", "program": "our DFT code", "values": {"formation energy": -0.361}, "volume_above_measured_percent": 5.9, "vCPU_hours": 1.0, "longest_run": "Our DFT code, revPBE relaxation (48 atoms, 15 k-points, 6 steps): 38 s on 16 vCPUs (Intel Xeon)"}, {"method": "RPBE", "program": "our DFT code", "values": {"formation energy": -0.358}, "volume_above_measured_percent": 6.8, "vCPU_hours": 0.92, "longest_run": "Our DFT code, RPBE relaxation (48 atoms, 15 k-points, 6 steps): 40 s on 16 vCPUs (Intel Xeon)"}], "GGAs with dispersion forces": [{"method": "BEEF-vdW", "program": "VASP 6.6.1", "values": {"formation energy": -0.389}, "volume_above_measured_percent": 3.0}, {"method": "optB86b-vdW", "program": "VASP 6.6.1", "values": {"formation energy": -0.385}, "volume_above_measured_percent": 0.1}, {"method": "optB88-vdW", "program": "VASP 6.6.1", "values": {"formation energy": -0.402}, "volume_above_measured_percent": 1.1}, {"method": "PBE+D3", "program": "our DFT code", "values": {"formation energy": -0.382}, "volume_above_measured_percent": -2.0, "vCPU_hours": 0.54, "longest_run": "Our DFT code, PBE+D3 single point with band energies (48 atoms, 15 k-points, bands at 26 k-points): 37 s on 16 vCPUs (Intel Xeon)"}, {"method": "rev-vdW-DF2", "program": "VASP 6.6.1", "values": {"formation energy": -0.376}, "volume_above_measured_percent": 0.1}, {"method": "revPBE+D3", "program": "our DFT code", "values": {"formation energy": -0.369}, "volume_above_measured_percent": -3.5, "vCPU_hours": 0.54, "longest_run": "Our DFT code, revPBE+D3 single point (48 atoms, 15 k-points, spin-polarised): 25 s on 16 vCPUs (Intel Xeon)"}, {"method": "rVV10", "program": "VASP 6.6.1", "values": {"formation energy": -0.381}, "volume_above_measured_percent": 2.1}, {"method": "vdW-DF-cx", "program": "VASP 6.6.1", "values": {"formation energy": -0.372}, "volume_above_measured_percent": -0.4}, {"method": "vdW-DF2", "program": "VASP 6.6.1", "values": {"formation energy": -0.402}, "volume_above_measured_percent": 6.9}, {"method": "vdW-DF3-opt2", "program": "VASP 6.6.1", "values": {"formation energy": -0.375}, "volume_above_measured_percent": -0.5}], "meta-GGAs": [{"method": "LAK", "program": "VASP 6.6.1", "values": {"formation energy": -0.448}, "volume_above_measured_percent": 1.6}, {"method": "MS2", "program": "VASP 6.6.1", "values": {"formation energy": -0.405}, "volume_above_measured_percent": 0.4}, {"method": "revTPSS", "program": "VASP 6.6.1", "notes": ["In our tests this functional took one or more elements, which it isn't run on, to energies that seem too low by over 0.1 eV per atom. A compound could do the same."], "values": {"formation energy": -0.39}, "volume_above_measured_percent": 0.9}, {"method": "r²SCAN", "program": "our DFT code", "values": {"formation energy": -0.443, "cohesive energy": 3.83}, "volume_above_measured_percent": 0.8, "vCPU_hours": 0.7, "longest_run": "Our DFT code, r²SCAN single point with band energies (48 atoms, 15 k-points, bands at 41 k-points): 49 s on 16 vCPUs (AMD EPYC)"}, {"method": "r²SCAN", "program": "VASP 6.6.1", "values": {"formation energy": -0.443, "cohesive energy": 3.84}, "volume_above_measured_percent": 0.7}, {"method": "r²SCAN+D3", "program": "our DFT code", "values": {"formation energy": -0.451}, "volume_above_measured_percent": -1.4, "vCPU_hours": 0.54, "longest_run": "Our DFT code, r²SCAN+D3 single point with band energies (48 atoms, 15 k-points, bands at 35 k-points): 27 s on 16 vCPUs (AMD EPYC)"}, {"method": "r²SCAN+D4", "program": "our DFT code", "values": {"formation energy": -0.434}, "volume_above_measured_percent": -0.5, "vCPU_hours": 0.85, "longest_run": "Our DFT code, r²SCAN+D4 single point with band energies (48 atoms, 15 k-points, bands at 35 k-points): 87 s on 16 vCPUs (Intel Xeon)"}, {"method": "r²SCAN+rVV10", "program": "our DFT code", "values": {"formation energy": -0.442, "cohesive energy": 3.97}, "volume_above_measured_percent": -0.6, "vCPU_hours": 0.69, "longest_run": "Our DFT code, r²SCAN+rVV10 single point with band energies (48 atoms, 15 k-points, bands at 35 k-points): 52 s on 16 vCPUs (Intel Xeon)"}, {"method": "r²SCAN-L", "program": "VASP 6.6.1", "notes": ["In our tests this functional took one or more elements, which it isn't run on, to energies that seem too low by over 0.1 eV per atom. A compound could do the same."], "values": {"formation energy": -0.412}, "volume_above_measured_percent": 0.0}, {"method": "SCAN", "program": "VASP 6.6.1", "values": {"formation energy": -0.443}, "volume_above_measured_percent": 0.1}], "hybrid functionals": [{"method": "B3LYP", "program": "our DFT code", "values": {"formation energy": -0.427}, "volume_above_measured_percent": 5.1, "vCPU_hours": 3.0, "longest_run": "Our DFT code, B3LYP relaxation (48 atoms, 9 k-points, 6 steps): 2.4 min on 32 vCPUs (AMD EPYC)"}, {"method": "HSE06", "program": "our DFT code", "values": {"formation energy": -0.407}, "volume_above_measured_percent": 1.2, "vCPU_hours": 3.5, "longest_run": "Our DFT code, HSE06 relaxation (48 atoms, 9 k-points, 5 steps): 3.4 min on 32 vCPUs (Intel Xeon)"}, {"method": "HSE06", "program": "VASP 6.6.1", "values": {"formation energy": -0.413}, "volume_above_measured_percent": 0.8}, {"method": "HSE06+D3", "program": "our DFT code", "values": {"formation energy": -0.432}, "volume_above_measured_percent": -4.2, "vCPU_hours": 1.7, "longest_run": "Our DFT code, HSE06+D3 relaxation (48 atoms, 9 k-points, 6 steps): 72 s on 32 vCPUs (AMD EPYC)"}, {"method": "HSEsol", "program": "our DFT code", "values": {"formation energy": -0.404}, "volume_above_measured_percent": -1.3, "vCPU_hours": 8.2, "longest_run": "Our DFT code, HSEsol relaxation (48 atoms, 9 k-points, 5 steps): 11 min on 32 vCPUs (AMD EPYC)"}, {"method": "PBE0", "program": "our DFT code", "values": {"formation energy": -0.412}, "volume_above_measured_percent": 1.1, "vCPU_hours": 2.3, "longest_run": "Our DFT code, PBE0 relaxation (48 atoms, 9 k-points, 5 steps): 2.1 min on 32 vCPUs (AMD EPYC)"}, {"method": "r²SCAN0", "program": "our DFT code", "values": {"formation energy": -0.456}, "volume_above_measured_percent": 0.1, "vCPU_hours": 2.2, "longest_run": "Our DFT code, r²SCAN0 relaxation (48 atoms, 9 k-points, 5 steps): 1.9 min on 32 vCPUs (AMD EPYC)"}, {"method": "r²SCANh", "program": "our DFT code", "values": {"formation energy": -0.449}, "volume_above_measured_percent": 0.6, "vCPU_hours": 2.2, "longest_run": "Our DFT code, r²SCANh relaxation (48 atoms, 9 k-points, 4 steps): 1.8 min on 32 vCPUs (Intel Xeon)"}]}, "without_a_value": [{"methods": ["r²SCAN in ABINIT"], "why": "It gave no result. Our own script stopped ABINIT's run of band energies, because its log had been silent for 30 minutes. But ABINIT logs only the first k-point of such a run, so it was probably still working. That is listed as an error, though the stop was ours."}, {"methods": ["OFR2 in VASP"], "why": "Our set-up doesn't run it."}], "notes_on_the_results": {"notes_on_several_methods": [{"methods": "all", "note": "Its formation energy is from bcc K (space group Im-3m), Si (space group Fd-3m) and black P (space group Cmce; measured enthalpies usually start from red P or else from white P, which lies higher)."}]}}